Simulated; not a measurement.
{"material": "amorphous Al₅₈Si₂₂Sr₂₀ oxide", "family": "amorphous high-κ oxides", "design": {"base": "Al", "second": "Si", "second_percent": 22, "third": "Sr", "third_percent": 20, "fourth": null, "fourth_percent": 0, "nitrogen": 0}, "nominal_atomic_percent": {"Al": 23.11, "O": 60.16, "Si": 8.76, "Sr": 7.97}, "method": "One cell of this glass, which learned potentials quenched from the melt and DFT then relaxed. One cell's values scatter about the glass's. Springs kept the hot anions from pairing. So fast a quench leaves more disorder than a real glass has, and the composition may really crystallise or unmix. VASP then calculated the cells in r²SCAN+rVV10 at one k-point, without spin. A learned potential proposes how the ions follow a strain or a field, and directions in which it slides are pinned. That can leave one cell's modulus a fifth too high. The moduli are Voigt's averages, an upper bound. Neighbours are counted within 1.32 times the cation's usual distance to its three nearest anions, and their means are over the cations. The mean bond length averages each kind of bond's median. The formation energy is from the elements' crystals and molecules, with no correction. The electrons' responses are plain r²SCAN's. The spectrum is of independent electrons on a finer mesh, with the empty bands raised by HSE06's shift. Tauc's line is fitted where α is 30,000 to 200,000 per cm, and no gap is given where it ends well below the cells' lowest transitions. The index is at 633 nm, from ε∞ in a finite field, with that spectrum's dispersion.", "check_against_measurements": {"summary": "Against measurements on dense films and bulk glasses of oxides and oxynitrides, this method's mean error, and its root-mean-square error in a change, were: density 1% low and 5% (45 cases); Young's modulus 18% low and 21% (29 cases); index 1% high and 3% (34 cases); dielectric constant κ 3% low and 37% (76 cases); Tauc gap 13% low and 23% (31 cases, and 1 with no value). Over amorphous materials of all sorts, they were 1% high and 2% for 50 bond lengths, and 1% high and 13% for 53 coordination numbers. No formation energy or thermal conductivity was compared.", "properties": {"density": {"bar": "met", "least_change_taken_as_resolved": "12%"}, "Young's modulus": {"bar": "missed, with an error in a change of 21% (23% among films), against a bar of 11% and 64% for predicting no change", "least_change_taken_as_resolved": "26%"}, "refractive index": {"bar": "missed, with an error in a change of 4.1% among films, against a bar of 3.5% and 19% for predicting no change", "least_change_taken_as_resolved": "7%"}, "dielectric constant κ": {"bar": "missed, with an error in a change of 37% (45% among films), against a bar of 15% and 90% for predicting no change", "least_change_taken_as_resolved": "57%"}, "Tauc gap": {"bar": "missed, with an error in a change of 23%, against a bar of 9% and 39% for predicting no change", "least_change_taken_as_resolved": "26%"}, "mean bond length": {"bar": "missed, with an error in a change of 2.7% among films, against a bar of 2% and 22% for predicting no change", "least_change_taken_as_resolved": "4%"}, "mean coordination number": {"bar": "missed, with an error in a change of 13% (15% among films), against a bar of 10% and 69% for predicting no change", "least_change_taken_as_resolved": "17%"}}}, "atoms_in_the_cell": {"Al": 22, "O": 59, "Si": 9, "Sr": 8}, "density_g_per_cm3": 3.159, "youngs_modulus_gpa": 84.647, "mean_coordination": 4.769, "mean_bond_length_angstrom": 2.012, "formation_energy_ev_per_atom": -3.199, "static_dielectric_constant": 8.933, "refractive_index": 1.617, "tauc_gap_ev": 5.805, "bulk_modulus_gpa": 61.755, "shear_modulus_gpa": 33.285, "electronic_dielectric_constant": 2.575, "hse06_gap_between_levels_at_gamma_ev": 5.717, "failures": [], "structure_from_the_learned_potential": {"cubic_cell_side_angstrom": 10.985, "positions_angstrom": {"Al": [[3.493, 4.824, 7.686], [9.399, 9.919, 7.302], [5.58, 9.755, 3.256], [9.621, 5.62, 2.186], [7.43, 8.412, 5.399], [0.626, 0.3, 7.773], [1.277, 4.512, 2.273], [5.47, 0.886, 7.726], [3.505, 10.153, 8.982], [3.292, 7.938, 3.979], [1.191, 8.097, 8.087], [8.281, 1.769, 0.312], [10.939, 5.465, 9.181], [1.319, 3.185, 7.266], [7.447, 3.034, 3.911], [2.754, 1.765, 2.486], [10.408, 2.431, 2.944], [5.727, 3.919, 6.22], [0.683, 5.691, 6.155], [8.554, 5.606, 5.099], [2.717, 1.779, 8.964], [2.94, 9.787, 1.418]], "O": [[6.411, 9.482, 10.012], [0.747, 6.982, 9.35], [9.865, 0.61, 7.383], [2.684, 1.52, 4.201], [5.882, 2.426, 7.078], [1.283, 2.696, 2.075], [9.193, 5.451, 9.131], [6.552, 3.803, 2.574], [7.863, 6.852, 6.054], [2.338, 0.364, 1.528], [4.419, 10.454, 7.325], [7.336, 4.135, 5.373], [9.051, 2.487, 4.147], [10.517, 4.196, 2.603], [2.608, 5.332, 6.161], [2.837, 8.559, 8.598], [4.342, 1.035, 9.107], [10.148, 5.137, 5.538], [3.941, 9.082, 2.76], [9.531, 1.644, 1.564], [3.119, 5.071, 9.418], [10.468, 9.022, 2.773], [8.434, 9.241, 8.576], [1.615, 7.785, 3.601], [1.432, 0.304, 6.176], [7.007, 0.442, 8.352], [0.603, 4.271, 10.305], [2.102, 4.76, 3.776], [3.964, 9.711, 10.855], [6.748, 5.202, 10.02], [6.041, 10.124, 1.59], [0.133, 6.524, 1.883], [6.884, 8.654, 3.728], [0.847, 2.01, 8.444], [8.643, 5.461, 0.776], [8.513, 0.213, 10.493], [5.22, 10.498, 4.797], [3.423, 8.713, 5.526], [6.564, 1.949, 0.697], [4.133, 6.405, 4.012], [0.834, 7.348, 6.532], [1.656, 8.617, 1.153], [1.994, 0.099, 9.082], [2.713, 2.707, 10.465], [4.531, 3.996, 4.953], [2.443, 4.998, 0.97], [3.026, 3.082, 7.684], [0.588, 4.714, 7.666], [0.142, 9.512, 7.766], [5.194, 5.071, 7.463], [4.32, 2.365, 2.013], [6.005, 8.625, 6.463], [8.855, 9.482, 5.68], [0.769, 2.767, 5.697], [5.351, 7.645, 0.579], [8.47, 3.168, 10.247], [6.631, 1.497, 3.356], [8.459, 5.987, 3.416], [0.107, 0.97, 3.906]], "Si": [[3.397, 5.08, 4.649], [2.198, 4.24, 10.547], [5.899, 2.331, 2.135], [5.527, 9.212, 0.354], [1.296, 1.386, 4.963], [8.277, 4.8, 10.332], [7.636, 10.394, 9.401], [4.733, 9.53, 5.996], [0.629, 8.019, 2.298]], "Sr": [[8.775, 10.72, 3.246], [0.465, 9.255, 5.113], [2.968, 7.196, 10.636], [6.331, 6.234, 2.28], [0.544, 1.32, 0.108], [5.523, 3.218, 9.775], [6.898, 7.013, 8.32], [9.274, 2.785, 6.618]]}}, "structure_relaxed_by_dft": {"cubic_cell_side_angstrom": 10.941, "positions_angstrom": {"Al": [[3.516, 4.819, 7.638], [9.362, 9.891, 7.264], [5.535, 9.767, 3.289], [9.549, 5.582, 2.134], [7.392, 8.381, 5.402], [0.638, 0.314, 7.719], [1.194, 4.57, 2.253], [5.484, 0.937, 7.725], [3.494, 10.12, 8.971], [3.272, 7.952, 4.005], [1.182, 8.072, 8.032], [8.29, 1.697, 0.329], [10.834, 5.456, 9.081], [1.329, 3.203, 7.176], [7.445, 2.962, 3.938], [2.751, 1.813, 2.414], [10.378, 2.386, 2.965], [5.718, 3.896, 6.143], [0.697, 5.687, 6.07], [8.535, 5.599, 5.038], [2.689, 1.798, 8.89], [2.906, 9.774, 1.415]], "O": [[6.42, 9.377, 10.016], [0.687, 6.969, 9.288], [9.833, 0.625, 7.344], [2.747, 1.528, 4.126], [5.932, 2.351, 6.869], [1.271, 2.735, 2.061], [9.085, 5.349, 8.993], [6.59, 3.751, 2.573], [7.848, 6.82, 6.025], [2.325, 0.409, 1.468], [4.438, 10.419, 7.379], [7.333, 4.147, 5.315], [9.032, 2.381, 4.188], [10.394, 4.141, 2.585], [2.611, 5.326, 6.125], [2.813, 8.535, 8.575], [4.334, 1.123, 9.089], [10.13, 5.126, 5.443], [3.883, 9.125, 2.793], [9.506, 1.564, 1.605], [3.074, 5.072, 9.353], [10.378, 8.895, 2.74], [8.412, 9.177, 8.526], [1.606, 7.761, 3.611], [1.494, 0.323, 6.146], [6.986, 0.447, 8.404], [0.531, 4.29, 10.24], [2.063, 4.802, 3.745], [3.952, 9.683, 10.82], [6.68, 5.006, 9.974], [6.004, 10.099, 1.614], [0.198, 6.402, 1.906], [6.811, 8.622, 3.741], [0.853, 2.033, 8.359], [8.632, 5.478, 0.686], [8.538, 0.129, 10.496], [5.203, 10.477, 4.848], [3.408, 8.689, 5.565], [6.592, 1.859, 0.744], [4.116, 6.423, 3.988], [0.835, 7.338, 6.474], [1.643, 8.578, 1.16], [1.988, 0.119, 9.046], [2.638, 2.726, 10.402], [4.527, 4.005, 4.863], [2.413, 4.997, 0.946], [3.033, 3.092, 7.622], [0.566, 4.709, 7.587], [0.151, 9.491, 7.705], [5.2, 5.066, 7.366], [4.334, 2.399, 1.891], [5.989, 8.574, 6.489], [8.812, 9.459, 5.642], [0.814, 2.771, 5.603], [5.284, 7.6, 0.644], [8.576, 3.093, 10.262], [6.564, 1.446, 3.404], [8.43, 6.04, 3.367], [0.178, 0.915, 3.867]], "Si": [[3.376, 5.087, 4.607], [2.121, 4.264, 10.475], [5.909, 2.287, 2.158], [5.502, 9.163, 0.387], [1.363, 1.381, 4.909], [8.236, 4.697, 10.263], [7.628, 10.306, 9.395], [4.724, 9.497, 6.041], [0.634, 7.937, 2.296]], "Sr": [[8.727, 10.609, 3.196], [0.443, 9.262, 5.073], [2.938, 7.182, 10.592], [6.253, 6.243, 2.393], [0.505, 1.352, 0.073], [5.219, 3.183, 10.172], [6.899, 6.889, 8.287], [9.207, 2.805, 6.671]]}}, "run_times": ["melt and quench on the learned potential PET-MAD-S 1.6, 6 runs (98 to 105 atoms): 3,847 to 4,562 s each on 4 vCPUs (Intel Xeon).", "r²SCAN+rVV10 relaxation in VASP, 6 runs (98 to 105 atoms): 353 to 1,071 s each on 16 vCPUs (AMD EPYC, Intel Xeon).", "r²SCAN response to a field in VASP, 4 runs (98 to 103 atoms): 1,012 to 1,954 s each on 16 vCPUs (AMD EPYC, Intel Xeon).", "r²SCAN+rVV10 force constants in VASP, 4 runs (98 to 103 atoms): 470 to 804 s each on 16 vCPUs (AMD EPYC, Intel Xeon).", "r²SCAN+rVV10 elastic constants in VASP, 6 runs (98 to 105 atoms): 676 to 1,190 s each on 16 vCPUs (AMD EPYC, Intel Xeon).", "HSE06 levels in VASP, 4 runs (98 to 103 atoms): 92 to 159 s each on 16 vCPUs (Intel Xeon).", "r²SCAN optical spectrum in VASP, 4 runs (98 to 103 atoms): 391 to 668 s each on 16 vCPUs (AMD EPYC, Intel Xeon)."]}